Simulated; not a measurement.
{"step": "Cu(iPr-amd)* → Cu* + iPr-amd*", "abbreviations": {"iPr-amd": "N,N'-diisopropylacetamidinate, C8H17N2"}, "face": "η₂-CuAl(001)", "about": "Part of a network of reactions for the thermal atomic layer deposition of CuAl on itself. The slab was cut from the crystal at rev-vdW-DF2's lattice (a = 12.064, b = 4.085, c = 6.914 Å), and is 11.3 Å thick, with its lowest 70% of atoms held and Al and Cu outermost. That cell is monoclinic, with β = 124.9°. In rev-vdW-DF2 it had the lowest surface energy of 43 endings of 6 low-index faces that aren't polar, each in its smallest cell, at chemical potentials midway between those of the film's equilibria with its two neighbouring solids. In rev-vdW-DF2's tests of this slab with Cl, CO and an adatom, a finer k-mesh than the energies' moved an energy of adsorption by up to 0.02 eV (1.6%), a wider cell (where the site was the same) by 0.01 eV (1.1%), and more held layers by 0.05 eV (3.6%), where the percentages are of those energies' mean size. The film is taken to be this form of the crystal, though it may grow in another, or be amorphous.", "method": "Plane-wave PAW DFT in our DFT code. rev-vdW-DF2 made the structures and vibrations, from starts that learned potentials proposed, and r²SCAN+rVV10, optB88-vdW and RPBE are single points on those structures. optB88-vdW is close kin to rev-vdW-DF2, so their agreement shows little, and RPBE has no dispersion, so it binds large fragments too weakly. A star marks what is adsorbed. Each fragment is alone in its cell on a clean face, where a film that grows is crowded and rough. Energies are electronic, with no zero-point energy unless they say so. The slab is Al72Cu66, with its lowest 96 atoms held, in a cell of 1.48 nm² by 30 Å, with a dipole correction. Its k-mesh is 2×2 shifted for structures and 3×3 shifted for energies, which are extrapolated from a Gaussian smearing of 0.2 eV. Each energy had a search for lower electronic states. rev-vdW-DF2's also tested for a magnet, and the other methods have spin only where it found one. Wavenumbers are with the slab held still, so by the reduced mass the stretch of a bond to one of its atoms is too low, by up to about half where that atom is much the lighter. Reactants and products are each at their lowest found, and apart, from runs that aren't among those timed here. For a metal complex that any cycle doses, a whole silane, H2, O2, O3 and N2O, that is only among the forms in which it lands from the gas. Free molecules and solids were relaxed in rev-vdW-DF2 too, in cells and meshes of their own, and each method has one cutoff for them and the slab. Atoms count as bonded within 1.22 times the sum of their covalent radii plus 0.1 Å, and hollows of different stacking aren't told apart.", "search": "The learned potential PET-MAD began 32 scans, and refined the lowest, which it also tried at 24 other places. Another learned potential climbed from 32 copies of the lowest tops. DFT tried 3 of the lowest paths, and a lower one may exist. Moves between sites and conformers are taken to be faster than the step. One calculator jumped between all these structures, which is the likely cause of any warning on its trajectory's energy.", "known_errors": ["Against 15 barriers of small molecules on Ru, Rh, Ir and NiAl, derived from measurements (three are those of functionals that match molecular beams, one of them RPBE), the mean absolute error was 0.41 eV (46% of the mean size) in rev-vdW-DF2, 0.50 (55%) in r²SCAN+rVV10, 0.35 (39%) in optB88-vdW and 0.16 (18%) in RPBE. On average rev-vdW-DF2 put the 7 from the gas 0.56 eV (77%) too low, the 5 splittings on the surface 0.29 eV (31%) too low and the 3 recombinations 0.28 eV (22%) too high. In rev-vdW-DF2, 29 differences between them of over 0.2 eV (0.87 on average) were 58% off, and 86% had the right sign. So rev-vdW-DF2 missed our pass mark (0.2 eV and 25%, with differences under 50% off and 85% right in sign). RPBE met it. Trends between faces are barely tested. No measured case had a halogen, a precursor or a large ligand, or was on Mo or a silicide.", "In all 26 whole reactions that were checked against tabulated enthalpies (of metal halides, carbonyls and RuO₄), all four methods put the way from the gaseous precursor to the film too far uphill, by a mean 1.6 to 1.9 eV a molecule (47% to 57% of the mean size). Their spread doesn't show this error, and how it's shared among the steps is unknown.", "A random 162 steps were searched again on PET-MAD alone, about three times as hard and from another seed. In rev-vdW-DF2 its top was over 0.1 eV lower (about 14% of a typical barrier) in 24, and that much higher in 11. Only 10 of the lower ones were converged saddles that lead to the products, and those were at most 0.5 eV lower.", "As a test of the program alone, VASP made r²SCAN+rVV10 single points on the same structures for 1099 steps of smaller fragments without spin. Its barriers differed from our DFT code's by a mean 0.004 eV (0.6% of their mean size), and by at most 0.03."], "outcome": "The top is a saddle that was converged on DFT's forces, with a negative curvature along its mode. DFT relaxations from its two sides gave the structures before and after it. Those could stop at 0.05 eV/Å, so either may be a shelf and no true minimum.", "top_above_the_reactants_eV": {"rev-vdW-DF2": 0.81, "r²SCAN+rVV10": 1.06, "optB88-vdW": 0.73, "RPBE": 0.96, "range": "0.33 eV, 37% of their mean size (0.33 eV without RPBE)"}, "top_above_the_free_molecule_eV": {"rev-vdW-DF2": -3.48, "r²SCAN+rVV10": -3.69, "optB88-vdW": -3.71, "RPBE": -1.69, "range": "2.02 eV, 64% of their mean size (0.23 eV without RPBE)", "signs": "agree"}, "reaction_energy_eV": {"rev-vdW-DF2": -0.21, "r²SCAN+rVV10": 0.0, "optB88-vdW": -0.29, "RPBE": -0.18, "range": "0.29 eV, 171% of their mean size (0.29 eV without RPBE)", "signs": "too near zero to tell"}, "rates": {"about": "By transition-state theory, at kT/h over the highest in free energy of the top and the two sides, with no tunnelling, diffusion or count of equivalent paths. Where two fragments meet, a constant is per site, and is to be multiplied by both coverages. The adsorbate's atoms vibrate harmonically on a rigid slab, with imaginary modes and those under 50 cm⁻¹ raised to that, which understates the entropy of what is loosely bound.", "°C": [200, 300, 400], "forward": {"rev-vdW-DF2_zero_point_change_to_the_top_eV": -0.02, "rev-vdW-DF2_prefactor_over_the_top_at_300_°C_per_s": "2.2e+12", "log10_rate_constant_per_s": {"rev-vdW-DF2": [3.8, 5.3, 6.4], "r²SCAN+rVV10": [1.2, 3.2, 4.6], "optB88-vdW": [4.7, 6.0, 7.0], "RPBE": [2.2, 4.0, 5.3], "range": [3.5, 2.8, 2.4], "range_without_RPBE": [3.5, 2.8, 2.4]}}, "backward": {"rev-vdW-DF2_zero_point_change_to_the_top_eV": -0.02, "rev-vdW-DF2_prefactor_over_the_top_at_300_°C_per_s": "1.7e+12", "log10_rate_constant_per_s": {"rev-vdW-DF2": [1.5, 3.4, 4.7], "r²SCAN+rVV10": [1.2, 3.1, 4.5], "optB88-vdW": [1.5, 3.4, 4.7], "RPBE": [0.3, 2.3, 3.8], "range": [1.2, 1.1, 0.9], "range_without_RPBE": [0.3, 0.3, 0.2]}}, "from_the_gas": {"about": "Of an ideal gas that is trapped at every collision, and then either leaves or takes this step, on 15 sites a nm².", "collisions_per_site_and_s_at_10_Pa": [5600.0, 5100.0, 4700.0], "log10_chance_per_collision": {"rev-vdW-DF2": [0.0, 0.0, 0.0], "r²SCAN+rVV10": [0.0, 0.0, 0.0], "optB88-vdW": [0.0, 0.0, 0.0], "RPBE": [0.0, 0.0, 0.0], "range": [0.0, 0.0, 0.0], "range_without_RPBE": [0.0, 0.0, 0.0]}}}, "in_rev-vdW-DF2": {"apart": {"Cu(iPr-amd)*": "Cu to 3 Al and 2 Cu; N to 1 Al", "Cu*": "Cu to 3 Al and 2 Cu", "iPr-amd*": "N to 1 Al (×2)"}, "along_the_path": {"before": {"eV_against_the_top_on_the_structures_mesh": -0.56, "parting_Cu1–N18_Å": 2.01, "bonded": "Cu to 3 Al and 2 Cu; N to 1 Al (×2)"}, "top": {"eV_against_the_top_on_the_structures_mesh": 0.0, "parting_Cu1–N18_Å": 3.22, "bonded": "Cu to 1 Al and 1 Cu; N to 1 Al (×2)"}, "after": {"eV_against_the_top_on_the_structures_mesh": -0.32, "parting_Cu1–N18_Å": 4.54, "bonded": "Cu to 2 Al and 2 Cu; N to 1 Al (×2)"}}, "at_the_top": {"bonds_to_the_slab_Å": {"Cu1–Cu(s)": [2.32], "Cu1–Al(s)": [2.41], "N7–Al(s)": [1.96], "N18–Al(s)": [1.99]}, "own_bonds_Å": {"C2–C6": 1.52, "C6–N7": 1.34, "N7–C8": 1.5, "C8–C10": 1.53, "C8–C14": 1.53, "C6–N18": 1.36, "N18–C19": 1.5, "C19–C21": 1.53, "C19–C25": 1.53}, "bader_charge_e": -1.37, "bader_charges_e": {"Cu1": -0.34, "C2": 0.01, "C6": 0.99, "N7": -1.35, "C8": 0.3, "C10": 0.01, "C14": 0.02, "N18": -1.31, "C19": 0.33, "C21": 0.0, "C25": 0.0}, "work_function_eV": {"clean": 4.1, "with_it": 3.27}, "d_band_centre_of_the_bonded_atoms_when_clean_eV": -3.42, "largest_move_of_a_slab_atom_Å": 0.56, "wavenumbers_cm-1": "41i 48 53 67 85 99 104 113 147 151 163 170 175 196 218 225 234 249 273 325 346 378 409 428 453 486 520 581 684 773 816 865 896 904 910 925 932 994 1000 1011 1091 1108 1111 1123 1152 1158 1289 1306 1321 1339 1341 1348 1358 1362 1365 1379 1409 1419 1424 1428 1431 1435 1443 1444 1453 1461 1485 2754 2888 2925 2927 2934 2943 2963 2982 2984 2985 2995 2999 3004 3008 3018 3042 3108", "structure_Å": "Cu1 0.00 0.00 1.94; C2 -3.83 1.64 3.99; H3 -4.57 2.40 3.72; H4 -3.18 2.05 4.77; H5 -4.38 0.80 4.41; C6 -3.09 1.29 2.71; N7 -2.42 2.26 2.08; C8 -2.08 3.55 2.77; H9 -1.56 4.11 1.96; C10 -3.23 4.48 3.19; H11 -3.61 4.28 4.20; H12 -2.85 5.51 3.18; H13 -4.06 4.44 2.47; C14 -1.01 3.36 3.85; H15 -0.16 2.79 3.44; H16 -1.38 2.83 4.74; H17 -0.64 4.34 4.17; N18 -3.21 0.03 2.21; C19 -3.43 -1.04 3.24; H20 -3.12 -0.61 4.21; C21 -2.49 -2.22 3.02; H22 -1.43 -1.89 2.98; H23 -2.71 -2.75 2.08; H24 -2.60 -2.94 3.85; C25 -4.88 -1.51 3.37; H26 -5.16 -2.13 2.50; H27 -5.59 -0.67 3.42; H28 -5.00 -2.12 4.27; Cu(s) 0.54 1.02 -0.08; Al(s) -0.17 -1.45 0.02; Al(s) -1.65 2.29 0.28; Al(s) -3.59 -0.38 0.31"}}, "notes": ["Whatever has over nine atoms other than H is in a wider cell than the rest. Each energy is taken against its own cell's clean slab."], "run_times": ["a search for a fragment's poses with the learned potential PET-MAD (166 atoms): 2,278 s on 16 vCPUs (AMD EPYC).", "a search for a step's saddles with the learned potential PET-MAD (166 atoms): 3,485 s on 16 vCPUs (AMD EPYC).", "rev-vdW-DF2 search for a saddle and its ends in our DFT code, with the learned potential PET-MAD choosing the steps, 2 runs (166 atoms): 3,831 to 4,119 s each on 16 vCPUs (Intel Xeon).", "rev-vdW-DF2 relaxation of a slab in our DFT code (138 atoms): 83 s on 16 vCPUs (AMD EPYC).", "rev-vdW-DF2 single point on a slab in our DFT code, with a search for lower electronic states, 3 runs (138 to 166 atoms): 58 to 892 s each on 16 vCPUs (AMD EPYC, Intel Xeon).", "r²SCAN+rVV10 single point on a slab in our DFT code, with a search for lower electronic states, 2 runs (138 to 166 atoms): 311 to 425 s each on 16 vCPUs (AMD EPYC).", "optB88-vdW single point on a slab in our DFT code, with a search for lower electronic states, 2 runs (138 to 166 atoms): 158 to 238 s each on 16 vCPUs (Intel Xeon).", "RPBE single point on a slab in our DFT code, with a search for lower electronic states, 2 runs (138 to 166 atoms): 166 to 220 s each on 16 vCPUs (Intel Xeon).", "searches for saddles and their ends with a learned potential, and not DFT (166 atoms): 19 s on one shared H100.", "rev-vdW-DF2 force constants of an adsorbate by finite differences in our DFT code, 5 runs (166 atoms): 1,059 to 4,297 s each on 16 vCPUs (AMD EPYC, Intel Xeon)."]}